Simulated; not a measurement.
{"formula": "C6I2F4", "space_group": "P2_1/c", "property": "band gap", "method": {"name": "HSE06, without phonons or spin–orbit coupling, but for the values that name the coupling", "program": "dft", "known_error": "In our tests on crystals of molecules or rare-gas atoms, HSE06's gap was 2 to 4.6 eV narrower than our G₀W₀'s and 3.8 narrower than one measured band gap, though 0.3 above one edge of absorption."}, "notes": ["The change that spin–orbit coupling makes to the gap is from HSE06 made self-consistent with it."], "structure": {"cell": {"a": 6.123, "b": 11.517, "c": 5.654, "beta": 95}, "sites": [["C", "4e", 0.08, 0.1013, 0.1056], ["C", "4e", 0.1156, 0.5555, 0.3282], ["C", "4e", 0.1937, 0.0465, 0.9358], ["I", "4e", 0.2818, 0.6359, 0.069], ["F", "4e", 0.1638, 0.1979, 0.2063], ["F", "4e", 0.3801, 0.0942, 0.877]], "relaxed_in": "r²SCAN+rVV10", "starting_structure": "a measured one from the Crystallography Open Database"}, "values": {"band_gap_eV": 4.03, "gap_type": "direct", "valence_top_at": "Γ", "conduction_bottom_at": "Γ", "least_direct_gap_eV": 4.03, "band_gap_with_spin_orbit_eV": 3.99, "least_direct_gap_with_spin_orbit_eV": 3.99}, "ground_state": {"method": "r²SCAN+rVV10", "program": "dft", "energy_above_hull_meV_per_atom": 348, "band_gap_eV": 3.21, "band_gap_with_spin_orbit_eV": 3.17, "magnetic_order": "none"}, "run_times": {"this_property": ["HSE06 single point with band energies (24 atoms, 18 k-points, bands at 7 k-points): 22 s on 16 vCPUs (AMD EPYC).", "HSE06 single point (24 atoms, 12 k-points): 9 s on 16 vCPUs (AMD EPYC).", "HSE06+SOC single point (24 atoms, 12 k-points): 2.9 min on 16 vCPUs (Intel Xeon).", "Together these used 54 vCPU-minutes."]}}